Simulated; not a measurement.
{"formula": "Sr2Ru2GeN", "space_group": "Immm", "property": "optical response and colour of a metal", "method": {"name": "r²SCAN", "program": "dft", "known_error": "In our tests on 21 metals, its reflectance near 633 nm missed the measured one by 4 percentage points in the median, but by 19 to 28 in copper, TiN and AuAl₂, and in an earlier test by 38 in VN."}, "notes": ["The spectrum is that of independent particles, without local fields or spin–orbit coupling. The free electrons' damping isn't calculated, but taken as 0.1 eV. The transitions between bands are smeared by 0.1 eV, and their lifetimes, which would smooth peaks and dips, are left out.", "A reflectance is a flat surface's at normal incidence, and the colour is that of its mirror reflection in daylight. They and ε are means over polarisations. The film is free-standing and has that mean ε, and the sunlight is AM1.5G. The sphere is far smaller than the wavelength, and a value for a range is a mean over photon energy.", "The lowest plasmon is taken as the first energy at which ε₁ rises through zero with an ε₂ under 2, or under 5 if that zero is sharp. The strongest peak of energy loss can lie far higher. Over 8 eV ε₁ often grazes zero, so the plasmon can be many eV wide, and another zero could have counted. Its energy hasn't been tested against measurement."], "structure": {"cell": {"a": 3.991, "b": 6.6, "c": 9.573}, "sites": [["Sr", "4i", 0, 0, 0.3076], ["Ru", "4g", 0, 0.2163, 0], ["Ge", "2b", 0, 0.5, 0.5], ["N", "2d", 0.5, 0, 0.5]], "relaxed_in": "r²SCAN", "starting_structure": "a calculated one, made by putting other elements into a structure from the Materials Project or the Crystallography Open Database and relaxing it with the learned potential PET-OMat"}, "values": {"unscreened_plasma_energy_of_free_electrons_eV": 4.26, "least_unscreened_plasma_energy_over_polarisations_eV": 0.56, "polarisation_of_plasmon_and_onset": "along b", "lowest_plasmon_eV": 14.14, "interband_onset_eV": null, "reflectance_percent": {"450 nm": 44, "550 nm": 49, "633 nm": 51, "650 nm": 50}, "permittivity_at_633_nm": {"ε1": 1.2, "ε2": 11}, "interband_ε2": {"0.5 eV": 14, "0.75 eV": 7.2, "1 eV": 10, "1.25 eV": 14, "1.5 eV": 11, "2 eV": 11, "3 eV": 9.4, "5 eV": 4.4}, "colour_CIELAB": {"L*": 75, "a*": 2, "b*": 5, "C*": 5}, "sunlight_absorbed_by_an_opaque_piece_percent": 50, "daylight_through_a_10_nm_film_percent": 37, "width_of_hyperbolic_range_eV": 0.77, "absorption_of_a_small_sphere_in_water_um2_per_um3": {"400 to 700 nm": 19, "700 to 1350 nm": 6.9}, "mean_interband_ε2_from_800_to_2500_nm": 11}, "ground_state": {"method": "r²SCAN", "program": "dft", "energy_above_hull_meV_per_atom": 39, "magnetic_order": "none"}, "notes_on_the_results": {"notes": ["The free electrons' plasma energy is 4.26 eV (4.5 along a, 5.8 along b and 0.6 along c). The plasmon is given for light polarised along b, where the crystal conducts best. That polarisation's ε₁ first rises through zero at 1.00 eV, but with an ε₂ of 24 that is too damped to count as a plasmon. The lowest zero that is sharp, or has little loss, is the plasmon at 14.14 eV.", "Up to 8 eV, the mean ε₂ of the transitions between bands has a local peak of 17 at 1.2 eV. For light polarised along b, the ε₂ of the transitions between bands is already over 1 at 0.3 eV, the lowest energy that is looked at, so no onset is given. A clear window, in which it stays under 1 just above the plasmon, is looked for only where the plasmon lies under 5 eV.", "At 633 nm, by axis, ε is 5.4 + 14i along a, −15 + 12i along b and 13 + 6.4i along c. Depending on the polarisation, it reflects 43% along a, 74% along b and 35% along c, a contrast of 39 points.", "Between 0.5 and 5 eV, a small sphere of it in water absorbs with its most prominent peak at 3.88 eV, where its cross-section for each volume is 68 μm² per μm³ and ε is −3.2 + 5.2i for the polarisation that absorbs most. The sphere's plasmon needs ε₁ near −3.5 and a small ε₂.", "From 0.3 eV, the lowest energy that is looked at, to 1.07 eV the crystal is hyperbolic: ε₁ is negative for one polarisation and positive for another, and in both larger in size than ε₂. The loss matters least at 0.72 eV, where ε is −43 + 25i along a, −50 + 14i along b and 12 + 1.3i along c. Its upper end is set by the negative ε₁, and just beyond it ε is −8.8 + 9.0i along a. The next widest such range is from 1.89 to 2.10 eV."]}, "run_times": {"this_property": ["r²SCAN single point with independent-particle optics (6 atoms, 540 k-points, 270-point k-mesh for the optics, 94 bands, k·p interpolation between the k-points): 58 s on 4 vCPUs (AMD EPYC)."]}}